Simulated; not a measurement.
{"formula": "Ta2Ge", "space_group": "Pnma", "property": "relaxed structure and formation energy", "method": {"name": "r²SCAN", "program": "our DFT code", "known_error": "On alloys and other crystals with few anions or none in our tests, it missed measured formation enthalpies by 0.05 eV per atom and volumes by 1.5% on average. Its competing phases and elements may have used one too. Put on one zero, their energies agreed within 0.13 meV per atom in nine of ten, but about one magnetic run in fifty ended in another state."}, "notes": ["A learned potential took the relaxation's first steps, and DFT finished it. No distortion of lower symmetry was looked for, except any that an order of spins or orbitals brings, so the crystal may be unstable against one.", "The values with spin–orbit coupling rest on a further run, with no atom moved. All the others leave it out. In our tests on six compounds, our DFT code and VASP differed by 0.01 eV per atom on average in the coupling's effect on the formation energy.", "The hull is built from a list of measured and predicted phases of these elements, in the same method. Most of those were relaxed by a learned potential and then loosely by DFT, which in a few left the potential's cell as it was.", "In our tests the cohesive energies of 22 transition metals missed by 0.4 eV per atom on average, and a compound carries its elements' errors in proportion.", "The states at the Fermi level are averaged over about 0.1 eV.", "A label such as Ta1 counts that element's sites, in the structure's order.", "The formation energy is relative to bcc Ta and diamond Ge."], "values": {"formation_energy_eV_per_atom": -0.383, "energy_above_hull_meV_per_atom": 6, "cohesive_energy_eV_per_atom": 6.98, "band_gap_eV": 0.0, "states_at_fermi_level_per_eV_per_atom": 0.33, "unenhanced_sommerfeld_coefficient_mJ_per_K2_per_mol_of_atoms": 0.77, "density_g_per_cm3": 14.27, "volume_Å3_per_atom": 16.86, "magnetic_order": "none", "formation_energy_with_spin_orbit_eV_per_atom": -0.396, "band_gap_with_spin_orbit_eV": 0.0, "states_at_fermi_level_with_spin_orbit_per_eV_per_atom": 0.28, "dimensions_of_bonding": 3, "is_polar": false, "nearest_neighbours_Å": {"Ta–Ge": 2.58}, "neighbours": {"Ta1": "5 Ge (2 at 2.67, 2 at 2.76 and 1 at 2.97 Å) and 10 Ta at 2.92 to 3.52 Å", "Ta2": "4 Ge (2 at 2.58, 1 at 2.60 and 1 at 2.74 Å) and 10 Ta at 2.80 to 3.52 Å", "Ge": "9 Ta at 2.58 to 2.97 Å"}, "shortest_distances_of_other_pairs_Å": {"Ge–Ge": 3.52}, "lowest_mixture_of_other_formulas": [{"formula": "Ta5Ge3", "space_group": "I4/mcm", "share_of_atoms": 0.667, "formation_energy_eV_per_atom": -0.418, "structure_is_from": "our own calculations"}, {"formula": "Ta3Ge", "space_group": "P4_2/n", "share_of_atoms": 0.333, "formation_energy_eV_per_atom": -0.329, "structure_is_from": "the Materials Project"}], "energy_above_that_mixture_meV_per_atom": 6}, "measured": ["Measured on Ta2Ge (phase not stated): band gap 0 eV (a metal, no gap)."], "structure": {"cell": {"a": 6.804, "b": 3.522, "c": 8.443}, "sites": [["Ta", "4c", 0.0444, 0.25, 0.169], ["Ta", "4c", 0.1393, 0.25, 0.563], ["Ge", "4c", 0.2493, 0.25, 0.8584]], "relaxed_in": "r²SCAN", "before_relaxation": {"source": "a calculated one from the Open Quantum Materials Database", "space_group": "Pnma", "cell": {"a": 6.835, "b": 3.541, "c": 8.488}, "sites": [["Ta", "4c", 0.0448, 0.25, 0.1693], ["Ta", "4c", 0.1391, 0.25, 0.5631], ["Ge", "4c", 0.2486, 0.25, 0.8585]]}}, "notes_on_the_results": {"notes": ["Another structure of this formula, one built by analogy with a form of Ta₂Si, in space group I4/mcm, lies 53 meV per atom above the crystal.", "The relaxed crystal is itself among the listed phases, one from OQMD.", "No lower state came from starting with parallel spins."]}, "run_times": {"relaxation_and_ground_state": ["The learned potential PET-MAD, first guess at the structure, which DFT may not use (12 atoms): 10 s on 4 vCPUs (AMD EPYC).", "Our DFT code, r²SCAN single point, 5 runs (12 atoms): from 14 s (60 k-points, spin-polarised) to 38 s (168 k-points, spin-polarised, light settings) on 4 vCPUs (Intel Xeon), summing to 2.0 min.", "Our DFT code, r²SCAN relaxation, 2 runs (12 atoms): 17 s (192 k-points, 6 steps) and 17 s (432 k-points, 5 steps) on 16 vCPUs.", "Our DFT code, r²SCAN single point with band energies (12 atoms, 240 k-points, bands at 191 k-points): 25 s on 4 vCPUs (AMD EPYC 9R45).", "Our DFT code, r²SCAN single point with density of states (12 atoms, 108 k-points, 864-point k-mesh for the density of states): 26 s on 4 vCPUs (Intel Xeon 6975P-C).", "Our DFT code, r²SCAN+SOC single point with density of states (12 atoms, 108 k-points, 864-point k-mesh for the density of states): 1.9 min on 4 vCPUs (Intel Xeon Platinum 8488C).", "Together these used 29 vCPU-minutes."]}}